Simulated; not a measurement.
{"formula": "Mg5Ir", "space_group": "C2/m", "property": "Mössbauer parameters", "of": {"nucleus": "193Ir"}, "method": {"name": "r²SCAN", "program": "dft", "known_error": "These runs use's own PAW data, which differ from the ground state's."}, "notes": ["Spin–orbit coupling is left out, which can move the gradients at and beside Ir. In our tests it moved some heavy elements' by next to nothing, and Bi's in Bi₂Se₃ by over half."], "structure": {"cell": {"a": 10.57, "b": 3.22, "c": 7.29, "beta": 110.69}, "sites": [["Mg", "2a", 0, 0, 0], ["Mg", "4i", 0.3393, 0, 0.2082], ["Mg", "4i", 0.356, 0, 0.6409], ["Ir", "2c", 0, 0, 0.5]], "relaxed_in": "r²SCAN", "starting_structure": "a calculated one from the Alexandria database"}, "values": {"sites": {"Ir": {"isomer_shift_mm_per_s": -0.08, "quadrupole_splitting_mm_per_s": 1.09, "Vzz_1e21_V_per_m2": 6.53, "asymmetry": 0.7, "Vzz_axis": "along c"}}}, "ground_state": {"method": "r²SCAN", "program": "dft", "energy_above_hull_meV_per_atom": 77, "magnetic_order": "none"}, "notes_on_the_results": {"notes": ["The parameters are for atoms at rest. Velocities are for the γ ray of 73 keV. The splitting has the sign of eQVzz, for the ground level's tabulated quadrupole moment Q of +751 mb (Stone, IAEA, INDC(NDS)-0833, 2021).", "By Löwdin's projections in the DFT code, Ir's d orbitals hold 8.76 electrons, and dxy + dx²−y² − (dxz + dyz)/2 − dz² is −0.08, with z along the axis of Vzz. These counts move charge from anions to cations, so they compare only between sites with like neighbours, and to about 0.03 electron. A positive imbalance makes Vzz more positive, but uneven p orbitals, which aren't counted, often outweigh it.", "The isomer shift is against Ir metal, from the density at the nucleus by a straight line that is fitted to the measured shifts of 7 sites. So few sites make the known error itself unsure, and five of them are complex ions, which we calculated in salts of our own choice."]}, "run_times": {"this_property": ["r²SCAN single point with electric field gradients (6 atoms, 3,528 k-points): 96 s on 4 vCPUs (Intel Xeon).", "r²SCAN single point with electric field gradients on a coarser k-mesh as a check (6 atoms, 1,760 k-points): 1.7 min on 4 vCPUs (Intel Xeon).", "r²SCAN single point (6 atoms, 800 k-points): 24 s on 4 vCPUs (AMD EPYC).", "Together these used 15 vCPU-minutes."]}}